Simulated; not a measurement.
{"material": "amorphous SiO₂/largely crystalline HfO₂ with an oxide layer of 50% Hg and 50% Yb", "family": "dipole layers between amorphous silica and largely crystalline hafnia", "design": {"dopant": "Yb", "codopant": "Hg", "share": 50}, "added_cations_1e14_per_cm2": {"Hg": 3.63, "Yb": 3.63}, "method": "Learned potentials made this structure. NEP89 quenched the two films, and PET-MAD relaxed them, and then, with every mass set to 25 u, melted the middle of the stack at 5000 K, held it at 3200 K for 4.5 ps, cooled it to 1400 K in 9 ps and then to 100 K, and relaxed it. r²SCAN in VASP at 420 eV (PAW, Γ point, dipole correction) then relaxed it for up to 12 steps, towards 0.12 eV/Å. Atoms tagged 0 stayed where the potentials put them, and those tagged 2 moved as one body. A threshold shift is the vacuum step of a blank, which is the same stack with a layer of HfO₂, less this stack's. The learned potential is poor for open 4f shells, so it melted Lu in place of Yb, and only the DFT relaxation tells the two apart. There Yb is trivalent, with its 4f electrons held in the core, so their levels are left out of the gap. Our DFT code has no PAW file of Eu, Gd or Yb with 4f in the core, so VASP calculated these cells. The undoped ones are our DFT code's.", "check_against_measurements": "This method missed its check: for six elements, differences between mean shifts were 0.32 V off, where 0.25 was allowed and predicting no change gives 0.44. That supports a large change's direction, and not its size. The other quantities are unchecked. No measured shift was compared for Hg. No measured shift was compared for Yb.", "limits": "There is no silicon channel, gate metal or fixed charge, and the layer was put at the interface by hand. The potentials have no explicit long-range electrostatics. PET-MAD's energies favour large dipoles more than r²SCAN's do, so it probably exaggerates differences between layers. The slab's free faces can set its gap. The melt's height is fixed by an assumed volume for each oxide, which the added thickness mostly repeats.", "note": "This is one small glass. Its step scatters from glass to glass by 0.6 to 1.2 V, depending on the layer, so only the mean of many is a prediction. A state's shares are of its weight inside VASP's PAW spheres, and another division would give other shares.", "zero_of_the_shifts": "The blank only adds HfO₂ to HfO₂, which should shift nothing, yet its vacuum step lies 0.26 ± 0.05 V from that of the stack with no layer, for an unknown cause. So the zero of these shifts is unsure by about that much, and those from the blank were mostly more negative than the measured ones.", "r2SCAN": {"vacuum_step_hafnia_less_silica_eV": -1.237, "slab_gap_eV": 2.155, "highest_filled_state_shares": {"O": 0.74, "Si": 0.0, "Hf": 0.03, "Yb": 0.0, "Hg": 0.22}, "lowest_empty_state_shares": {"O": 0.36, "Si": 0.0, "Hf": 0.14, "Yb": 0.02, "Hg": 0.48}, "threshold_shift_V": -0.191, "largest_force_left_eV_per_angstrom": 0.303, "dopants": {"Hg": {"effective_coordination_number": 3.09, "oxygen_bond_angstrom": 2.174, "share_of_its_oxygens_on_Si": 0.46, "share_of_its_oxygens_on_Hf": 0.69}, "Yb": {"effective_coordination_number": 4.93, "oxygen_bond_angstrom": 2.164, "share_of_its_oxygens_on_Si": 0.47, "share_of_its_oxygens_on_Hf": 0.63}}, "Si_O_Si_bridges": 41, "oxygens_on_one_Si": 14, "O_O_bonds": 0}, "structure_from_the_learned_potentials": {"cell_angstrom": [10.5, 10.5, 29.0], "elements": "O Si Si Si O O O Si O O O Si Si O Si O Si Si Si O Si O O Si O O O Si Si O O O O O Si O O Si O O Si O O O O Si O O Si O O O O Si O Si O O O Si Si O O Si O O O O O O O O O O O O O O O Hf O O O Hf O O O Hf O O Hf O Hf O O O O Hf O O O Hf O O Hf O O Hf Hf Hf O O O Hf O Hf O O O O O Hf Hf Hf Hf O O O Hf Hf O O Hf O O O Hf Hf Hf O Hf O O O O O Yb Yb Hg Hg O Hg O O O O Yb Hg Yb O O O", "tags": "001111000001101110010001101001100011101001111100110101001111100011011110122121111112121212212111211222211221211221212212121221111222122211212221111111111111111111", "positions_angstrom": [[3.377, 3.662, 5.987], [4.443, 4.417, 6.971], [7.119, 6.461, 9.221], [9.28, 8.61, 16.621], [7.349, 6.434, 12.693], [1.884, 6.098, 11.654], [4.053, 10.207, 8.436], [3.452, 9.07, 7.433], [10.32, 10.194, 5.801], [0.429, 7.787, 7.084], [9.6, 4.135, 7.299], [4.383, 8.86, 12.202], [4.742, 0.358, 9.764], [0.727, 4.237, 5.343], [4.714, 4.442, 14.355], [6.845, 5.67, 17.526], [0.751, 7.282, 11.414], [1.226, 7.245, 8.432], [0.24, 4.218, 8.417], [4.806, 5.312, 15.763], [5.361, 7.169, 6.915], [0.87, 9.965, 8.256], [9.397, 2.346, 5.31], [8.336, 7.458, 11.853], [0.802, 1.183, 10.118], [4.699, 8.564, 6.529], [7.747, 2.44, 9.982], [9.644, 3.925, 5.712], [10.428, 0.563, 8.931], [0.902, 8.531, 12.372], [9.002, 0.133, 9.643], [4.219, 6.012, 6.848], [7.773, 5.666, 7.943], [6.551, 6.678, 5.923], [1.448, 2.107, 11.31], [4.43, 1.95, 10.061], [9.784, 4.076, 9.758], [0.819, 9.331, 6.756], [6.754, 0.627, 17.612], [2.749, 7.837, 8.271], [1.814, 3.294, 6.19], [7.772, 7.535, 10.294], [3.41, 9.298, 13.427], [5.863, 8.963, 12.811], [10.444, 0.766, 17.728], [3.491, 5.889, 11.87], [6.019, 4.172, 6.578], [0.948, 5.666, 8.529], [7.676, 0.835, 10.302], [6.352, 0.248, 9.577], [9.992, 1.498, 7.677], [9.766, 6.64, 11.774], [1.41, 1.772, 5.78], [3.754, 3.446, 9.976], [2.364, 9.515, 6.305], [7.235, 5.285, 6.433], [4.146, 7.353, 11.621], [2.212, 3.256, 10.401], [0.705, 7.766, 9.87], [8.272, 3.905, 10.382], [7.706, 4.929, 13.181], [4.112, 3.984, 8.496], [5.928, 7.349, 8.443], [10.37, 1.303, 6.096], [7.134, 5.07, 10.129], [2.417, 1.343, 12.329], [1.483, 3.366, 7.788], [8.488, 8.744, 12.817], [4.251, 9.956, 11.012], [8.254, 3.951, 12.04], [4.181, 4.709, 10.966], [8.346, 4.826, 5.317], [3.143, 8.859, 16.54], [3.416, 5.14, 21.873], [10.415, 10.389, 21.87], [9.157, 8.718, 18.273], [6.915, 7.668, 21.682], [2.174, 4.928, 16.51], [5.21, 1.11, 20.083], [1.713, 10.227, 17.245], [5.419, 7.928, 16.067], [1.682, 1.313, 19.884], [1.828, 7.035, 14.821], [10.416, 3.666, 23.258], [1.727, 6.482, 20.047], [8.664, 2.373, 23.63], [5.192, 2.872, 18.23], [1.666, 1.003, 22.152], [8.496, 2.694, 17.978], [5.165, 7.625, 23.638], [3.416, 3.665, 23.255], [8.598, 1.142, 20.062], [5.168, 1.002, 22.152], [1.99, 0.454, 15.349], [0.039, 6.291, 18.079], [0.204, 3.827, 18.928], [3.414, 2.414, 21.669], [5.129, 9.922, 16.866], [3.51, 0.652, 17.766], [1.67, 4.813, 23.689], [3.416, 10.387, 21.866], [8.666, 6.258, 22.169], [1.665, 2.372, 23.623], [8.705, 5.062, 14.467], [1.714, 5.113, 18.477], [8.666, 10.069, 23.686], [10.417, 5.142, 21.877], [5.306, 4.858, 18.591], [10.415, 8.922, 23.265], [7.218, 10.123, 13.629], [0.298, 2.894, 12.124], [5.166, 2.371, 23.624], [10.408, 2.418, 21.671], [8.573, 1.218, 16.503], [5.166, 4.812, 23.688], [10.477, 7.673, 19.479], [10.407, 7.669, 21.683], [8.663, 7.626, 23.644], [3.439, 6.478, 17.991], [6.914, 2.416, 21.67], [7.506, 0.652, 11.918], [8.665, 1.006, 22.155], [6.865, 2.072, 19.268], [5.168, 6.254, 22.166], [6.917, 3.665, 23.257], [10.023, 2.227, 15.535], [8.383, 9.74, 15.844], [8.735, 6.546, 20.0], [3.472, 6.915, 16.018], [3.416, 8.921, 23.261], [6.918, 5.141, 21.874], [1.667, 10.068, 23.683], [10.304, 1.928, 19.38], [5.165, 10.068, 23.684], [1.663, 7.626, 23.636], [8.668, 4.814, 23.69], [3.5, 7.81, 19.551], [3.597, 2.008, 19.351], [6.916, 8.92, 23.264], [8.746, 7.2, 16.078], [1.666, 6.255, 22.166], [6.917, 10.388, 21.87], [3.414, 7.666, 21.681], [4.988, 6.308, 20.024], [1.72, 8.854, 18.982], [3.224, 3.996, 19.189], [6.838, 6.426, 15.592], [1.478, 9.082, 14.236], [6.996, 8.109, 19.429], [0.026, 6.062, 14.581], [5.043, 8.877, 18.822], [0.987, 3.448, 15.878], [3.847, 5.482, 13.426], [0.337, 8.932, 16.239], [7.855, 1.388, 14.569], [6.928, 4.112, 19.536], [3.578, 1.014, 14.028], [9.411, 2.019, 13.267], [8.672, 4.96, 18.499], [6.321, 4.517, 13.947], [4.143, 2.989, 14.44], [5.45, 0.091, 15.025]]}, "structure_after_r2SCAN": {"cell_angstrom": [10.5, 10.5, 29.0], "elements": "O Si Si Si O O O Si O O O Si Si O Si O Si Si Si O Si O O Si O O O Si Si O O O O O Si O O Si O O Si O O O O Si O O Si O O O O Si O Si O O O Si Si O O Si O O O O O O O O O O O O O O O Hf O O O Hf O O O Hf O O Hf O Hf O O O O Hf O O O Hf O O Hf O O Hf Hf Hf O O O Hf O Hf O O O O O Hf Hf Hf Hf O O O Hf Hf O O Hf O O O Hf Hf Hf O Hf O O O O O Yb Yb Hg Hg O Hg O O O O Yb Hg Yb O O O", "tags": "001111000001101110010001101001100011101001111100110101001111100011011110122121111112121212212111211222211221211221212212121221111222122211212221111111111111111111", "positions_angstrom": [[3.377, 3.662, 5.987], [4.443, 4.417, 6.971], [7.094, 6.416, 9.218], [9.437, 8.462, 16.209], [7.566, 6.261, 12.745], [2.01, 6.085, 11.614], [4.053, 10.207, 8.436], [3.452, 9.07, 7.433], [10.32, 10.194, 5.801], [0.429, 7.787, 7.084], [9.6, 4.135, 7.299], [4.59, 8.708, 12.072], [4.832, 0.322, 9.707], [0.727, 4.237, 5.343], [4.867, 4.293, 14.244], [7.098, 5.648, 17.121], [0.834, 7.236, 11.368], [1.226, 7.245, 8.432], [0.24, 4.218, 8.417], [5.028, 5.08, 15.684], [5.361, 7.169, 6.915], [0.87, 9.965, 8.256], [9.397, 2.346, 5.31], [8.456, 7.333, 11.831], [0.677, 1.248, 10.158], [4.699, 8.564, 6.529], [7.771, 2.35, 9.797], [9.644, 3.925, 5.712], [10.428, 0.563, 8.931], [0.955, 8.543, 12.234], [9.02, 0.014, 9.558], [4.219, 6.012, 6.848], [7.773, 5.666, 7.943], [6.551, 6.678, 5.923], [1.535, 2.073, 11.282], [4.554, 1.91, 10.036], [9.791, 4.028, 9.741], [0.819, 9.331, 6.756], [6.935, 0.41, 17.216], [2.749, 7.837, 8.271], [1.814, 3.294, 6.19], [7.816, 7.403, 10.307], [3.583, 9.092, 13.274], [6.073, 8.704, 12.661], [10.593, 0.547, 17.329], [3.607, 5.834, 11.837], [6.019, 4.172, 6.578], [0.948, 5.666, 8.529], [7.7, 0.749, 10.147], [6.406, 0.182, 9.373], [9.992, 1.498, 7.677], [9.889, 6.521, 11.731], [1.41, 1.772, 5.78], [3.835, 3.38, 9.96], [2.364, 9.515, 6.305], [7.235, 5.285, 6.433], [4.317, 7.229, 11.438], [2.29, 3.174, 10.332], [0.696, 7.755, 9.848], [8.243, 3.819, 10.236], [7.876, 4.69, 13.099], [4.112, 3.984, 8.496], [5.928, 7.349, 8.443], [10.37, 1.303, 6.096], [7.076, 4.974, 10.068], [2.519, 1.152, 12.136], [1.483, 3.366, 7.788], [8.631, 8.654, 12.711], [4.477, 9.905, 10.986], [8.304, 3.779, 11.875], [4.252, 4.569, 11.038], [8.346, 4.826, 5.317], [3.258, 8.683, 16.174], [3.635, 4.849, 21.311], [10.634, 10.098, 21.308], [9.261, 8.464, 17.864], [7.134, 7.376, 21.121], [2.353, 4.684, 15.896], [5.42, 0.9, 19.565], [1.903, 10.074, 17.018], [5.554, 7.804, 15.619], [1.896, 1.051, 19.285], [1.93, 6.942, 14.491], [10.635, 3.375, 22.697], [1.904, 6.189, 19.502], [8.883, 2.082, 23.068], [5.391, 2.66, 17.729], [1.884, 0.712, 21.591], [8.705, 2.514, 17.523], [5.384, 7.334, 23.076], [3.635, 3.374, 22.694], [8.802, 0.923, 19.537], [5.386, 0.711, 21.591], [2.225, 0.38, 15.132], [0.245, 6.088, 17.485], [0.418, 3.617, 18.38], [3.633, 2.123, 21.107], [5.275, 9.754, 16.534], [3.754, 0.446, 17.37], [1.888, 4.522, 23.128], [3.634, 10.096, 21.305], [8.884, 5.967, 21.608], [1.884, 2.081, 23.062], [8.9, 4.687, 14.349], [1.904, 4.884, 17.848], [8.885, 9.778, 23.125], [10.635, 4.851, 21.315], [5.49, 4.675, 17.955], [10.633, 8.631, 22.703], [7.322, 10.002, 13.488], [0.574, 2.926, 12.277], [5.384, 2.08, 23.063], [10.627, 2.127, 21.11], [8.764, 1.056, 16.116], [5.385, 4.52, 23.126], [10.688, 7.377, 18.973], [10.625, 7.378, 21.122], [8.882, 7.335, 23.083], [3.528, 6.292, 17.451], [7.133, 2.124, 21.108], [7.515, 0.552, 11.752], [8.884, 0.714, 21.593], [7.058, 1.891, 18.804], [5.387, 5.963, 21.604], [7.136, 3.374, 22.696], [10.27, 1.813, 15.062], [8.52, 9.596, 15.447], [9.035, 6.204, 19.504], [3.644, 6.813, 15.511], [3.634, 8.63, 22.7], [7.136, 4.85, 21.313], [1.886, 9.777, 23.122], [10.503, 1.762, 18.908], [5.383, 9.776, 23.123], [1.882, 7.335, 23.075], [8.886, 4.522, 23.129], [3.674, 7.53, 19.034], [3.819, 1.848, 18.869], [7.135, 8.629, 22.702], [8.925, 7.093, 15.566], [1.885, 5.964, 21.605], [7.135, 10.096, 21.308], [3.632, 7.374, 21.12], [5.157, 6.037, 19.457], [1.891, 8.622, 18.592], [3.398, 3.792, 18.584], [7.008, 6.376, 15.185], [1.626, 9.023, 14.064], [7.226, 7.94, 18.892], [0.2, 5.808, 14.393], [5.205, 8.631, 18.357], [1.291, 3.055, 15.272], [4.054, 5.525, 13.438], [0.496, 8.823, 15.952], [7.868, 1.317, 14.31], [7.106, 3.917, 18.947], [3.769, 0.872, 13.771], [9.436, 1.809, 12.878], [8.868, 4.746, 17.94], [6.443, 4.315, 13.775], [4.184, 2.896, 14.156], [5.59, -0.038, 14.698]]}, "run_times": ["melt and quench of 2 cells with the learned potential PET-MAD, 64 runs (162 atoms): 2,066 to 5,110 s each on 4 vCPUs (AMD EPYC, Intel Xeon).", "r²SCAN relaxation in VASP, 114 runs (162 atoms): 1,235 to 19,064 s each on 16 vCPUs (AMD EPYC, Intel Xeon).", "HSE06 single point in VASP, 3 runs (162 atoms): 1,603 to 1,974 s each on 16 vCPUs (AMD EPYC)."]}